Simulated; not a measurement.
{"formula": "CoNi2AuN", "space_group": "P4/mmm", "property": "Bader charges", "method": {"name": "r²SCAN, with Bader's analysis of the density", "program": "our DFT code", "known_error": "In our tests on over 100 crystals, our DFT code's and VASP's mean charges of an element differed by 0.01 e in the median, and by about 0.3 e at most, in perchlorates, where our DFT code's match a calculation with all the electrons."}, "notes": ["A Bader charge is not an oxidation state: in a salt it's usually smaller, and in an alloy it also counts how the atoms share the space.", "Our own script averages the atoms' charges, and gives any maximum of the density on a bond between two like atoms of a non-metal or metalloid to those atoms.", "The values leave out spin–orbit coupling.", "The remaining notes are on the crystal's structure and ground state.", "r²SCAN can give a metal moments that are too large, or that the real one lacks, and can choose the wrong order."], "caution": "Some of these results are doubtful; see the notes after them.", "values": {"mean_charges_e": null}, "structure": {"cell": {"a": 3.853, "c": 3.751}, "sites": [["Co", "1a", 0, 0, 0], ["Ni", "2e", 0, 0.5, 0.5], ["Au", "1c", 0.5, 0.5, 0], ["N", "1b", 0, 0, 0.5]], "relaxed_in": "r²SCAN", "starting_structure": "a calculated one from the Alexandria database"}, "ground_state": {"method": "r²SCAN", "program": "our DFT code", "energy_above_hull_meV_per_atom": 10, "magnetic_order": "ferromagnetic"}, "notes_on_the_results": {"notes": ["A run for this analysis departs from the ground state's: the energy differs by over 25 meV per atom. So one of the two isn't converged, or they are in different states. For that reason its figures, which follow, don't count as the crystal's values.", "Bader charges, in e, as each element's mean: Co +0.76, Ni +0.54, Au −0.57 and N −1.28.", "The atoms' regions have mean volumes, in Å³, of: Co 9.5, Ni 9.7, Au 18.6 and N 8.1."]}, "run_times": {"this_property": ["Our DFT code, r²SCAN single point with Bader charges (5 atoms, 1,792 k-points, spin-polarised): 80 s on 4 vCPUs (AMD EPYC)."]}}